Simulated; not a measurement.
{"formula": "Ag2MgO4", "space_group": "I4_1/a", "property": "band gap under pressure", "method": {"name": "r²SCAN, from cells of slightly less and more volume with the shape and atoms relaxed, at 0 K", "program": "dft", "known_error": "In our tests of r²SCAN on nine mostly stiff crystals without moments, the gap's dE/d ln V was on average 1.0 eV from the measured one and its dE/dP 7 meV per GPa, though a soft crystal's error per GPa can be many times that."}, "notes": ["The remaining notes are on the crystal's structure and ground state.", "In our tests on oxides and fluorides of Cu or Ag that is beyond divalent, the gap in r²SCAN was typically 45 to 65% narrower than HSE06's, which may itself be too wide."], "caution": "Some of these results are doubtful; see the notes after them.", "structure": {"origin_choice": 2, "cell": {"a": 5.626, "c": 10.077}, "sites": [["Ag", "8c", 0, 0, 0], ["Mg", "4b", 0, 0.25, 0.625], ["O", "16f", 0.1757, 0.0654, 0.8303]], "relaxed_in": "r²SCAN", "starting_structure": "a calculated one from the Alexandria database"}, "values": {"gap_slope_with_pressure_meV_per_GPa": 5.5, "gap_slope_with_log_volume_eV": -0.61, "least_direct_gap_slope_with_log_volume_eV": -0.61, "hydrostatic_bulk_modulus_GPa": 112}, "ground_state": {"method": "r²SCAN", "program": "dft", "energy_above_hull_meV_per_atom": 88, "band_gap_eV": 1.36, "magnetic_order": "none"}, "notes_on_the_results": {"notes": ["With 2% less and more volume (steps of 0.02 in ln V), and the shape and atoms relaxed, the pressure changes by +2.35 and −2.12 GPa, which is a bulk modulus of 112 GPa. Each 1% of volume changes a by 0.29% and c by 0.42%.", "The r²SCAN gap changes by +12 meV when squeezed and by −12 meV when stretched, so dE/d ln V is −0.61 eV and dE/dP is 5.5 meV per GPa.", "The gap stays direct, so the least direct gap has nearly the same slope.", "Its elastic constants didn't settle whether the structure is mechanically stable, and these results are for it with its symmetry kept.", "A slope of under 1 eV in the volume is within the method's error, so even its sign is unsure."]}, "run_times": {"this_property": ["r²SCAN relaxation in a fixed cell, 5 runs (14 atoms, 245 k-points): from 8 s (1 step) to 12 s (4 steps) on 16 vCPUs (AMD EPYC), summing to 50 s.", "r²SCAN single point with band energies, 3 runs (14 atoms, 4×4×4 k-mesh): from 9 s (bands at 24 k-points) to 10 s (bands at 44 k-points) on 4 vCPUs (AMD EPYC), summing to 29 s.", "Together these used 15 vCPU-minutes."]}}